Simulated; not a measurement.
{"material": "amorphous Ta₀.₈Y₀.₂O₂.₃ on Si", "family": "amorphous insulators on silicon, germanium and other cubic channels", "design": {"channel": "Si", "host": "Ta", "guest": "Y", "share": 0.2, "nitrogen": 0}, "what": "one periodic stack of amorphous Ta₀.₈Y₀.₂O₂.₃ and Si(001), with two interfaces", "formula": "Ta27Y7O94Si88", "method": "A stack is periodic, with two abrupt interfaces on Si(001), and has no native oxide, interlayer, hydrogen or fixed charge. The insulator has just enough extra anions to take the electrons of the faces' cut bonds. The insulator was melted and quenched between the faces by the learned potential PET-MAD, with every mass set to 25 u, under restraints that keep the channel whole, its back bonds free of anions, the anions apart and the film unpolarised. Then r²SCAN relaxed it for up to about eight steps at one k-point, with the channel's inner planes held, and lined up the two sides by the potentials at their atoms. The insulator's edges are medians over 6 cells of the glass alone, which PET-MAD quenched and r²SCAN relaxed. They are from PBE0 with 1/ε∞ of exact exchange, in one snapshot of PET-MAD's zero-point and 300 K vibrations. The channel's edges are HSE06's at r²SCAN's lattice, with the valence edge raised as spin–orbit coupling raises r²SCAN's. The code is our DFT code, but for the channel's lattice and spin–orbit shift and the glass's ε∞, which are VASP's.", "check_against_measurements": {"summary": "This method failed its check, against internal photoemission from one group on 12 channels and photoemission from seven groups on silicon. Between channels, a change in the insulator's conduction edge over the channel's valence edge was 0.68 eV off (root mean square), where 0.5 was allowed and predicting no change gives 0.70. A change of insulator was 0.69 eV off for electrons, against 0.64, and 0.87 for holes, against 0.92. Without silica, both were about twice as far off as predicting no change. Against internal photoemission, the conduction edges of insulators other than silica lay 0.5 eV too low on silicon, on average, and 0.5 eV too high on germanium. Barriers for holes were 0.7 eV too high on average, and Al₂O₃'s and HfO₂'s on silicon 0.9 to 2.3 eV too high. Nine of the alloy channels weren't compared, SiGe among them. The channel's gap, which the barrier for electrons subtracts, is unchecked, as are the density, the permittivity and the bonds.", "properties": {}}, "caveats": ["The potential feels no long-range field, and it sets where the ions near the interface end up, and so the interface's dipole. Melting eight pairs again in r²SCAN moved their mean barriers by up to 0.7 eV, and the standard errors leave that out.", "A stack has a gap if r²SCAN gives it over 0.3 eV at its one k-point. The others are averaged in, and the mean is unsound if they are the majority.", "By our own rule, a cell is partly crystallised if its cations' strongest Bragg peak is over half a perfect crystal's. Glassy ones have 0.15 to 0.4 of it, and some lie between.", "The hybrid's gaps of these glasses can miss those of real films by about 2 eV either way. Silica's is 9.9 eV against a measured 8.9 (Afanas'ev and Stesmans, 2000)."], "against_photoemission": "This very pair wasn't compared. In the check's Ta₂O₅ on Si, the barrier for holes is 0.53 eV above one group's measured value. This design may miss by another amount.", "this_stack": {"electron_barrier_ev": 0.661, "hole_barrier_ev": 3.792, "r2scan_gap_at_one_k_point_ev": 0.767}, "mean_of_all_stacks": {"electron_barrier_ev": 0.759, "hole_barrier_ev": 3.694, "percent_with_a_gap": 90.0}, "partly_crystallised": false, "strongest_bragg_peak_of_the_cations": 0.292, "mean_atom_of_the_channel_faces": {"bonds_to_insulator_anions": 2.0, "bonds_to_insulator_cations": 0.0, "bonds_along_the_face": 0.0, "share_with_under_four_bonds": 0.0}, "largest_force_left_ev_angstrom": 0.099, "quench_ps": 13.8, "structure_from_learned_potential": {"lattice_angstrom": [[10.88, 0.0, 0.0], [0.0, 10.88, 0.0], [0.0, 0.0, 31.828]], "sites_fractional": [["Si", 0.9708, 0.9696, 0.4322], ["Si", 0.2755, 0.271, 0.4329], ["Si", 0.0127, 0.5132, 0.4353], ["Si", 0.2177, 0.7209, 0.4293], ["Si", 0.5216, 0.0253, 0.4217], ["Si", 0.7272, 0.2199, 0.4209], ["Si", 0.4816, 0.4763, 0.4275], ["Si", 0.7623, 0.7616, 0.4355], ["Si", 0.1234, 0.3728, 0.3902], ["Si", 0.3705, 0.1307, 0.3843], ["Si", 0.1159, 0.8686, 0.3872], ["Si", 0.368, 0.6193, 0.3867], ["Si", 0.6202, 0.3709, 0.383], ["Si", 0.8758, 0.1113, 0.384], ["Si", 0.6261, 0.8668, 0.3867], ["Si", 0.8709, 0.6203, 0.3902], ["Si", 0.0003, 0.2482, 0.3444], ["Si", 0.2451, 0.9964, 0.3441], ["Si", 0.9937, 0.7448, 0.3434], ["Si", 0.2446, 0.4954, 0.3432], ["Si", 0.4964, 0.2485, 0.3402], ["Si", 0.7471, 0.9927, 0.3415], ["Si", 0.4957, 0.7462, 0.3438], ["Si", 0.7496, 0.4998, 0.3435], ["Si", 0.125, 0.125, 0.2991], ["Si", 0.375, 0.375, 0.2991], ["Si", 0.125, 0.625, 0.2991], ["Si", 0.375, 0.875, 0.2991], ["Si", 0.625, 0.125, 0.2991], ["Si", 0.875, 0.375, 0.2991], ["Si", 0.625, 0.625, 0.2991], ["Si", 0.875, 0.875, 0.2991], ["Si", 0.0, 0.0, 0.2564], ["Si", 0.25, 0.25, 0.2564], ["Si", 0.0, 0.5, 0.2564], ["Si", 0.25, 0.75, 0.2564], ["Si", 0.5, 0.0, 0.2564], ["Si", 0.75, 0.25, 0.2564], ["Si", 0.5, 0.5, 0.2564], ["Si", 0.75, 0.75, 0.2564], ["Si", 0.125, 0.375, 0.2136], ["Si", 0.375, 0.125, 0.2136], ["Si", 0.125, 0.875, 0.2136], ["Si", 0.375, 0.625, 0.2136], ["Si", 0.625, 0.375, 0.2136], ["Si", 0.875, 0.125, 0.2136], ["Si", 0.625, 0.875, 0.2136], ["Si", 0.875, 0.625, 0.2136], ["Si", 0.0, 0.25, 0.1709], ["Si", 0.25, 0.0, 0.1709], ["Si", 0.0, 0.75, 0.1709], ["Si", 0.25, 0.5, 0.1709], ["Si", 0.5, 0.25, 0.1709], ["Si", 0.75, 0.0, 0.1709], ["Si", 0.5, 0.75, 0.1709], ["Si", 0.75, 0.5, 0.1709], ["Si", 0.125, 0.125, 0.1282], ["Si", 0.375, 0.375, 0.1282], ["Si", 0.125, 0.625, 0.1282], ["Si", 0.375, 0.875, 0.1282], ["Si", 0.625, 0.125, 0.1282], ["Si", 0.875, 0.375, 0.1282], ["Si", 0.625, 0.625, 0.1282], ["Si", 0.875, 0.875, 0.1282], ["Si", 0.0066, 0.9951, 0.0865], ["Si", 0.249, 0.2544, 0.0834], ["Si", 0.9979, 0.5001, 0.0828], ["Si", 0.2508, 0.7522, 0.0848], ["Si", 0.4923, 0.0065, 0.0864], ["Si", 0.7554, 0.2534, 0.0856], ["Si", 0.4966, 0.5021, 0.0853], ["Si", 0.7547, 0.7479, 0.0876], ["Si", 0.1273, 0.3794, 0.0385], ["Si", 0.3766, 0.1328, 0.0394], ["Si", 0.1362, 0.8845, 0.0404], ["Si", 0.3686, 0.623, 0.0416], ["Si", 0.6359, 0.3903, 0.044], ["Si", 0.8901, 0.1262, 0.0462], ["Si", 0.6268, 0.8778, 0.0513], ["Si", 0.8757, 0.6349, 0.0402], ["Si", 0.0218, 0.2285, 0.9989], ["Si", 0.2405, 0.0256, 0.9928], ["Si", 0.0218, 0.7468, 1.0], ["Si", 0.2237, 0.5294, 0.993], ["Si", 0.5385, 0.2405, 0.0057], ["Si", 0.7349, 0.021, 0.0121], ["Si", 0.5129, 0.749, 0.0091], ["Si", 0.719, 0.5457, 0.9981], ["O", 0.8268, 0.9276, 0.8797], ["O", 0.4159, 0.8264, 0.6343], ["O", 0.7371, 0.0453, 0.588], ["O", 0.1178, 0.6186, 0.4469], ["Ta", 0.5766, 0.7432, 0.63], ["O", 0.5509, 0.6053, 0.6646], ["O", 0.9559, 0.9021, 0.6183], ["O", 0.3187, 0.0247, 0.6771], ["Ta", 0.523, 0.2296, 0.9028], ["O", 0.1637, 0.8383, 0.6724], ["O", 0.1355, 0.1345, 0.9801], ["O", 0.2792, 0.6947, 0.8224], ["O", 0.342, 0.4307, 0.8438], ["O", 0.9524, 0.4578, 0.4782], ["Ta", 0.46, 0.0368, 0.8127], ["O", 0.5203, 0.1533, 0.7106], ["O", 0.604, 0.8362, 0.9075], ["Ta", 0.984, 0.154, 0.7801], ["Ta", 0.4314, 0.8668, 0.9149], ["Ta", 0.5036, 0.372, 0.8141], ["Y", 0.2031, 0.8913, 0.8178], ["O", 0.1104, 0.4794, 0.837], ["Ta", 0.701, 0.985, 0.9125], ["O", 0.1755, 0.1113, 0.5918], ["Y", 0.2381, 0.5831, 0.8844], ["O", 0.2724, 0.9467, 0.5409], ["O", 0.4843, 0.4903, 0.5401], ["O", 0.5676, 0.3788, 0.8724], ["O", 0.9307, 0.4677, 0.7157], ["O", 0.9971, 0.8394, 0.8281], ["O", 0.671, 0.6268, 0.8509], ["O", 0.7354, 0.5636, 0.758], ["O", 0.2232, 0.0723, 0.8491], ["Ta", 0.7723, 0.398, 0.7397], ["O", 0.1456, 0.7841, 0.8868], ["Y", 0.3488, 0.0113, 0.6028], ["O", 0.1062, 0.2644, 0.8963], ["O", 0.4806, 0.7371, 0.5198], ["O", 0.1315, 0.2596, 0.774], ["Ta", 0.2143, 0.3997, 0.8023], ["O", 0.4519, 0.8419, 0.9751], ["O", 0.7466, 0.4904, 0.5296], ["Ta", 0.8486, 0.0374, 0.633], ["O", 0.2614, 0.4964, 0.9463], ["O", 0.2835, 0.987, 0.9437], ["Ta", 0.6152, 0.6074, 0.5182], ["O", 0.2788, 0.8218, 0.7535], ["O", 0.5088, 0.7624, 0.7841], ["O", 0.3672, 0.5333, 0.615], ["O", 0.4051, 0.9151, 0.852], ["O", 0.5449, 0.3559, 0.6177], ["O", 0.5231, 0.0464, 0.9116], ["O", 0.711, 0.1627, 0.9016], ["O", 0.1752, 0.2437, 0.6729], ["Y", 0.3167, 0.1926, 0.7223], ["O", 0.3816, 0.713, 0.9051], ["Ta", 0.3473, 0.8636, 0.6957], ["O", 0.6304, 0.6824, 0.5787], ["O", 0.6534, 0.348, 0.7826], ["O", 0.0235, 0.022, 0.4753], ["Ta", 0.031, 0.509, 0.6707], ["Ta", 0.7829, 0.5628, 0.8924], ["O", 0.8655, 0.8677, 0.4447], ["O", 0.7235, 0.1323, 0.6683], ["O", 0.2285, 0.2126, 0.476], ["O", 0.688, 0.8511, 0.652], ["Ta", 0.3571, 0.6673, 0.7723], ["O", 0.4454, 0.2259, 0.5546], ["O", 0.7136, 0.7139, 0.4815], ["O", 0.9796, 0.7803, 0.7322], ["Ta", 0.8434, 0.3482, 0.5119], ["O", 0.4219, 0.3604, 0.6877], ["Ta", 0.3855, 0.5232, 0.6714], ["O", 0.3811, 0.3749, 0.4445], ["Ta", 0.9229, 0.8767, 0.7767], ["Ta", 0.6491, 0.6689, 0.7943], ["O", 0.5112, 0.9845, 0.5465], ["Ta", 0.5969, 0.1265, 0.5621], ["Y", 0.1219, 0.1195, 0.5204], ["O", 0.7993, 0.278, 0.4608], ["O", 0.4561, 0.9726, 0.464], ["O", 0.7708, 0.9659, 0.9656], ["O", 0.2773, 0.7892, 0.4703], ["O", 0.6131, 0.65, 0.9904], ["O", 0.9474, 0.1687, 0.8339], ["O", 0.0444, 0.0153, 0.9066], ["O", 0.5563, 0.5389, 0.4657], ["O", 0.9316, 0.2725, 0.9627], ["O", 0.5004, 0.5408, 0.7901], ["Ta", 0.4172, 0.3859, 0.5784], ["O", 0.3661, 0.6663, 0.7077], ["O", 0.8827, 0.9611, 0.6897], ["Y", 0.906, 0.2487, 0.8962], ["O", 0.53, 0.2937, 0.958], ["O", 0.0072, 0.4032, 0.627], ["O", 0.1992, 0.5137, 0.6789], ["O", 0.8736, 0.2625, 0.7515], ["O", 0.9791, 0.8135, 0.9568], ["O", 0.3789, 0.3072, 0.7783], ["O", 0.8428, 0.0295, 0.7684], ["Ta", 0.1952, 0.1257, 0.9023], ["O", 0.34, 0.0474, 0.7728], ["O", 0.9723, 0.2641, 0.5375], ["O", 0.3525, 0.2142, 0.9081], ["O", 0.6867, 0.3653, 0.6918], ["O", 0.5051, 0.8837, 0.7121], ["O", 0.1173, 0.6362, 0.9888], ["O", 0.0699, 0.9976, 0.7724], ["O", 0.7548, 0.5144, 0.9491], ["O", 0.9572, 0.1632, 0.6265], ["O", 0.2439, 0.3446, 0.5894], ["Ta", 0.9977, 0.8273, 0.6713], ["O", 0.7635, 0.7973, 0.7844], ["Y", 0.6709, 0.9938, 0.7203], ["Ta", 0.1181, 0.2545, 0.6199], ["Ta", 0.5802, 0.24, 0.6647], ["O", 0.6014, 0.004, 0.7861], ["O", 0.8526, 0.4278, 0.8712], ["O", 0.2533, 0.5204, 0.763], ["O", 0.705, 0.2383, 0.5359], ["Ta", 0.39, 0.8731, 0.5056], ["O", 0.5243, 0.1206, 0.6209], ["Ta", 0.9931, 0.8501, 0.8978], ["O", 0.6243, 0.1232, 0.4398], ["O", 0.9694, 0.6616, 0.6538], ["O", 0.6339, 0.126, 0.0009], ["O", 0.4973, 0.1905, 0.8382], ["O", 0.8999, 0.6801, 0.8934]]}, "structure_after_r2scan": {"lattice_angstrom": [[10.88, 0.0, 0.0], [0.0, 10.88, 0.0], [0.0, 0.0, 31.828]], "sites_fractional": [["Si", 0.9708, 0.969, 0.4304], ["Si", 0.2744, 0.2689, 0.4307], ["Si", 0.015, 0.5135, 0.433], ["Si", 0.2191, 0.7208, 0.4278], ["Si", 0.5233, 0.0247, 0.42], ["Si", 0.7282, 0.2199, 0.4191], ["Si", 0.4801, 0.4733, 0.4253], ["Si", 0.7634, 0.7616, 0.4335], ["Si", 0.1235, 0.3718, 0.3892], ["Si", 0.3705, 0.1283, 0.3837], ["Si", 0.1169, 0.8686, 0.3867], ["Si", 0.3694, 0.62, 0.3862], ["Si", 0.6218, 0.3714, 0.3822], ["Si", 0.8768, 0.1116, 0.3832], ["Si", 0.6263, 0.8662, 0.386], ["Si", 0.8717, 0.6203, 0.3895], ["Si", 0.0004, 0.2482, 0.3435], ["Si", 0.2452, 0.9959, 0.3433], ["Si", 0.9943, 0.745, 0.3429], ["Si", 0.2451, 0.4955, 0.3427], ["Si", 0.4966, 0.2481, 0.34], ["Si", 0.7474, 0.9928, 0.341], ["Si", 0.4962, 0.7463, 0.3431], ["Si", 0.7504, 0.5003, 0.3428], ["Si", 0.125, 0.125, 0.2991], ["Si", 0.375, 0.375, 0.2991], ["Si", 0.125, 0.625, 0.2991], ["Si", 0.375, 0.875, 0.2991], ["Si", 0.625, 0.125, 0.2991], ["Si", 0.875, 0.375, 0.2991], ["Si", 0.625, 0.625, 0.2991], ["Si", 0.875, 0.875, 0.2991], ["Si", 0.0, 0.0, 0.2564], ["Si", 0.25, 0.25, 0.2564], ["Si", 0.0, 0.5, 0.2564], ["Si", 0.25, 0.75, 0.2564], ["Si", 0.5, 0.0, 0.2564], ["Si", 0.75, 0.25, 0.2564], ["Si", 0.5, 0.5, 0.2564], ["Si", 0.75, 0.75, 0.2564], ["Si", 0.125, 0.375, 0.2136], ["Si", 0.375, 0.125, 0.2136], ["Si", 0.125, 0.875, 0.2136], ["Si", 0.375, 0.625, 0.2136], ["Si", 0.625, 0.375, 0.2136], ["Si", 0.875, 0.125, 0.2136], ["Si", 0.625, 0.875, 0.2136], ["Si", 0.875, 0.625, 0.2136], ["Si", 0.0, 0.25, 0.1709], ["Si", 0.25, 0.0, 0.1709], ["Si", 0.0, 0.75, 0.1709], ["Si", 0.25, 0.5, 0.1709], ["Si", 0.5, 0.25, 0.1709], ["Si", 0.75, 0.0, 0.1709], ["Si", 0.5, 0.75, 0.1709], ["Si", 0.75, 0.5, 0.1709], ["Si", 0.125, 0.125, 0.1282], ["Si", 0.375, 0.375, 0.1282], ["Si", 0.125, 0.625, 0.1282], ["Si", 0.375, 0.875, 0.1282], ["Si", 0.625, 0.125, 0.1282], ["Si", 0.875, 0.375, 0.1282], ["Si", 0.625, 0.625, 0.1282], ["Si", 0.875, 0.875, 0.1282], ["Si", 0.0041, 0.9964, 0.0857], ["Si", 0.248, 0.2548, 0.0831], ["Si", 0.9974, 0.5002, 0.0823], ["Si", 0.2507, 0.7518, 0.0843], ["Si", 0.4937, 0.0059, 0.0859], ["Si", 0.7558, 0.2528, 0.0848], ["Si", 0.4963, 0.502, 0.0847], ["Si", 0.7548, 0.7484, 0.0868], ["Si", 0.1262, 0.3796, 0.0373], ["Si", 0.3758, 0.133, 0.0389], ["Si", 0.1344, 0.8841, 0.0397], ["Si", 0.3672, 0.6226, 0.0403], ["Si", 0.6358, 0.3896, 0.0429], ["Si", 0.8863, 0.1237, 0.0435], ["Si", 0.6276, 0.8783, 0.0496], ["Si", 0.8745, 0.6342, 0.0384], ["Si", 0.0219, 0.2275, 0.9978], ["Si", 0.2399, 0.0257, 0.9929], ["Si", 0.0222, 0.7464, 0.9988], ["Si", 0.222, 0.5295, 0.9917], ["Si", 0.5363, 0.2411, 0.0046], ["Si", 0.7297, 0.0211, 0.008], ["Si", 0.5129, 0.7478, 0.0086], ["Si", 0.7165, 0.5452, 0.9964], ["O", 0.826, 0.9363, 0.8764], ["O", 0.4291, 0.831, 0.6314], ["O", 0.7461, 0.0545, 0.5924], ["O", 0.1197, 0.6186, 0.4456], ["Ta", 0.5881, 0.7452, 0.6274], ["O", 0.5595, 0.608, 0.6629], ["O", 0.9582, 0.8983, 0.621], ["O", 0.326, 0.0265, 0.6776], ["Ta", 0.527, 0.2445, 0.9014], ["O", 0.1826, 0.8326, 0.6666], ["O", 0.1364, 0.1344, 0.9765], ["O", 0.272, 0.7018, 0.8193], ["O", 0.3424, 0.4467, 0.8415], ["O", 0.9548, 0.4552, 0.476], ["Ta", 0.4451, 0.0474, 0.8258], ["O", 0.5187, 0.1565, 0.716], ["O", 0.5976, 0.843, 0.9053], ["Ta", 0.983, 0.1616, 0.7811], ["Ta", 0.4243, 0.8637, 0.915], ["Ta", 0.503, 0.3873, 0.8125], ["Y", 0.1976, 0.8971, 0.8161], ["O", 0.1073, 0.4813, 0.8357], ["Ta", 0.6956, 0.9909, 0.9068], ["O", 0.1699, 0.1045, 0.5916], ["Y", 0.2307, 0.5835, 0.8842], ["O", 0.2814, 0.9495, 0.5398], ["O", 0.4897, 0.4767, 0.5408], ["O", 0.5721, 0.3961, 0.8718], ["O", 0.9333, 0.4703, 0.7138], ["O", 0.989, 0.845, 0.8196], ["O", 0.6754, 0.6394, 0.8436], ["O", 0.7291, 0.5751, 0.7512], ["O", 0.2385, 0.0805, 0.8502], ["Ta", 0.7745, 0.4089, 0.738], ["O", 0.1307, 0.7742, 0.8824], ["Y", 0.3537, 0.0185, 0.6004], ["O", 0.106, 0.2678, 0.8956], ["O", 0.4811, 0.7318, 0.5179], ["O", 0.1355, 0.2635, 0.7731], ["Ta", 0.2145, 0.408, 0.8005], ["O", 0.4522, 0.8421, 0.9744], ["O", 0.748, 0.4878, 0.5274], ["Ta", 0.8433, 0.0226, 0.64], ["O", 0.2571, 0.4928, 0.9445], ["O", 0.2861, 0.9873, 0.9435], ["Ta", 0.6143, 0.6024, 0.516], ["O", 0.2861, 0.8312, 0.7497], ["O", 0.5066, 0.7755, 0.7817], ["O", 0.3743, 0.5288, 0.6145], ["O", 0.3835, 0.9017, 0.8537], ["O", 0.5504, 0.3449, 0.6185], ["O", 0.518, 0.0538, 0.8951], ["O", 0.7047, 0.1746, 0.9013], ["O", 0.1749, 0.2357, 0.6748], ["Y", 0.315, 0.1899, 0.7258], ["O", 0.3753, 0.7099, 0.9064], ["Ta", 0.3592, 0.8648, 0.6927], ["O", 0.6309, 0.6787, 0.5761], ["O", 0.6505, 0.3619, 0.781], ["O", 0.0247, 0.0233, 0.4733], ["Ta", 0.0419, 0.5027, 0.6698], ["Ta", 0.7692, 0.5666, 0.89], ["O", 0.8651, 0.868, 0.4439], ["O", 0.7222, 0.1154, 0.6769], ["O", 0.2272, 0.212, 0.4743], ["O", 0.7096, 0.8495, 0.644], ["Ta", 0.3557, 0.6746, 0.7705], ["O", 0.4408, 0.2087, 0.5598], ["O", 0.7119, 0.7085, 0.4789], ["O", 0.0075, 0.7666, 0.7306], ["Ta", 0.846, 0.3482, 0.5099], ["O", 0.429, 0.3573, 0.6873], ["Ta", 0.3972, 0.5215, 0.6707], ["O", 0.3798, 0.3727, 0.4421], ["Ta", 0.9311, 0.8837, 0.7663], ["Ta", 0.65, 0.6859, 0.7882], ["O", 0.5249, 0.9812, 0.5464], ["Ta", 0.6051, 0.1239, 0.564], ["Y", 0.1211, 0.1196, 0.5188], ["O", 0.7999, 0.2753, 0.4597], ["O", 0.4611, 0.9714, 0.4632], ["O", 0.7632, 0.97, 0.9601], ["O", 0.2793, 0.7907, 0.4689], ["O", 0.6108, 0.6499, 0.9876], ["O", 0.9543, 0.1698, 0.8355], ["O", 0.0544, 0.0097, 0.9019], ["O", 0.5524, 0.532, 0.4652], ["O", 0.9341, 0.2718, 0.9606], ["O", 0.4986, 0.5545, 0.7859], ["Ta", 0.4206, 0.3763, 0.5802], ["O", 0.372, 0.6667, 0.706], ["O", 0.9006, 0.9409, 0.6961], ["Y", 0.9044, 0.2624, 0.8952], ["O", 0.5278, 0.3015, 0.9572], ["O", 0.0117, 0.3961, 0.6266], ["O", 0.2101, 0.5073, 0.6776], ["O", 0.8759, 0.2819, 0.7578], ["O", 0.9789, 0.8166, 0.9553], ["O", 0.38, 0.3227, 0.776], ["O", 0.8457, 0.0443, 0.7676], ["Ta", 0.1989, 0.133, 0.9039], ["O", 0.3475, 0.052, 0.7786], ["O", 0.9721, 0.263, 0.5368], ["O", 0.3538, 0.2195, 0.91], ["O", 0.6971, 0.3573, 0.6903], ["O", 0.5195, 0.8849, 0.7086], ["O", 0.1171, 0.6384, 0.9842], ["O", 0.0731, 0.0076, 0.7676], ["O", 0.7492, 0.5123, 0.9466], ["O", 0.9559, 0.1496, 0.6344], ["O", 0.2477, 0.3332, 0.5935], ["Ta", 0.0166, 0.8164, 0.67], ["O", 0.7595, 0.8164, 0.771], ["Y", 0.6568, 0.0051, 0.7367], ["Ta", 0.1146, 0.2431, 0.6222], ["Ta", 0.5825, 0.2304, 0.6678], ["O", 0.5935, 0.0145, 0.8024], ["O", 0.8501, 0.4387, 0.8682], ["O", 0.2461, 0.5299, 0.7612], ["O", 0.7032, 0.2344, 0.5345], ["Ta", 0.394, 0.8712, 0.5041], ["O", 0.5322, 0.1137, 0.6246], ["Ta", 0.9868, 0.8502, 0.8969], ["O", 0.6249, 0.1239, 0.4374], ["O", 0.9859, 0.6539, 0.65], ["O", 0.6266, 0.1237, 0.9949], ["O", 0.4815, 0.2179, 0.8384], ["O", 0.8824, 0.6876, 0.8925]]}, "definitions": "The barrier for holes is the channel's valence edge less the insulator's, and that for electrons is the insulator's conduction edge less the channel's. By our own rule, the glass's valence edge passes over one filled level for every 20 anions, which in oxides usually puts it 0.2 to 0.7 eV under the highest, and with nitrogen can put it further. Its conduction edge passes over up to as many empty levels that are spread over fewer than ten atoms.", "run_times": ["r²SCAN and HSE06 on the channel's crystal in our DFT code (8 atoms): 26 s on 16 vCPUs (Intel Xeon).", "melt, quench and vibrations of the glass with PET-MAD, 6 runs (99 atoms): 1,159 to 2,492 s each on 4 vCPUs (AMD EPYC, Intel Xeon).", "r²SCAN relaxation of the glass in our DFT code, 6 runs (99 atoms): 208 to 518 s each on 16 vCPUs (AMD EPYC, Intel Xeon).", "levels of the glass in our DFT code, once with HSE06 and twice with dielectric-dependent PBE0, 6 runs (99 atoms): 199 to 825 s each on 16 vCPUs (AMD EPYC, Intel Xeon).", "melt and quench of the insulator on the channel with PET-MAD, 10 runs (216 atoms): 879 to 1,238 s each on 16 vCPUs (AMD EPYC).", "r²SCAN relaxation of the stack in our DFT code, 10 runs (216 atoms): 100 to 479 s each on 16 vCPUs (Intel Xeon)."]}